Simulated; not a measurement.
{"formula": "AlRhO2", "space_group": "R-3m", "property": "magnetic ground state among collinear orders", "method": {"name": "r²SCAN", "program": "dft", "known_error": "On oxides and halides that come out as metals without a U in our tests, it told rightly whether a magnet has a net moment or is an antiferromagnet in 25 of 44, and gave moments to 32 of 38 that have no magnetic order. Its competing phases and elements may have used any of our builds. Put on one zero, their energies agreed within 0.13 meV per atom in nine of ten, but about one magnetic run in fifty ended in another state."}, "notes": ["The moments are spins alone, and a site's is that within a sphere whose radius is about 0.4 of its atom's shortest bond.", "Without a U, r²SCAN can turn an insulating oxide or halide with moments into a metal.", "r²SCAN can give a metal moments that are too large, or that the real one lacks, and can choose the wrong order."], "caution": "Some of these results are doubtful; see the notes after them.", "structure": {"cell": {"a": 2.776, "c": 18.082}, "sites": [["Al", "3a", 0, 0, 0], ["Rh", "3b", 0, 0, 0.5], ["O", "6c", 0, 0, 0.3874]], "relaxed_in": "r²SCAN", "starting_structure": "a calculated one from the Alexandria database"}, "values": {"magnetic_order": "ferromagnetic", "kind_of_order_is_decided_in_this_method": false, "net_moment_μB_per_formula_unit": 0.38, "magnetisation_T": 0.11, "site_moments_μB": {"Rh": 0.29}, "spin_polarisation_at_fermi_level_percent": -62, "list_of_orders": [{"order": "spins opposed in all of the Rh–Rh pairs at 6.24 Å", "energy_meV_per_magnetic_atom": -0.4}, {"order": "parallel spins", "energy_meV_per_magnetic_atom": 0}, {"order": "no moments", "energy_meV_per_magnetic_atom": 12.1}]}, "ground_state": {"method": "r²SCAN", "program": "dft", "energy_above_hull_meV_per_atom": 95}, "notes_on_the_results": {"notes": ["By their coarse meshes of k-points, the list's energies can be several meV off.", "The polarisation is averaged over about 0.1 eV, and is negative since it favours the minority spin.", "The magnetic order is undecided, since the lowest states are too close to rank with confidence. One of them has opposed spins and no net moment, and the values are for another.", "This is the lowest state found from six collinear starts. The list's distances and energies, per Rh, are from rougher runs with fewer k-points, on the structure relaxed from parallel spins. With the full k-points, and relaxed only where that promised a gain, the best other state lies within 0.1 meV per Rh of it."]}}